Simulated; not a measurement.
{"formula": "Cs2NbI4F2", "space_group": "I4/mmm", "property": "relaxed structure and formation energy", "method": {"name": "r²SCAN+rVV10", "program": "our DFT code", "known_error": "On compounds with a large volume per atom in our tests, it missed measured formation enthalpies by 0.06 eV per atom and volumes by 1.7% on average. Its competing phases and elements may have used any of our builds. Put on one zero, their energies agreed within 0.13 meV per atom in nine of ten, but about one magnetic run in fifty ended in another state."}, "notes": ["A learned potential took the relaxation's first steps, and DFT finished it. No distortion of lower symmetry was looked for, except any that an order of spins or orbitals brings, so the crystal may be unstable against one.", "The values with spin–orbit coupling rest on a further run, with no atom moved and the spins started along c. All the others leave it out. In our tests on six compounds, our DFT code and VASP differed by 0.01 eV per atom on average in the coupling's effect on the formation energy.", "The hull is built from a list of measured and predicted phases of these elements, in the same method. Most of those were relaxed by a learned potential and then loosely by DFT, which in a few left the potential's cell as it was.", "In our tests the cohesive energies of 22 transition metals missed by 0.4 eV per atom on average, and a compound carries its elements' errors in proportion.", "The formation energy is relative to bcc Cs, bcc Nb, solid I₂ and F₂ molecules.", "Our list of phases has no other structure of this formula, so none was compared.", "Its gap is called direct or indirect in the zone of the magnetic cell, which is twice as large as the crystal's primitive cell and folds its bands.", "Without a U, the gap in r²SCAN+rVV10 of a compound with moments on an open d shell can be several times too narrow.", "r²SCAN+rVV10 can choose the wrong magnetic order, or give one to a crystal that really has none."], "structure": {"cell": {"a": 8.342, "c": 10.077}, "sites": [["Cs", "4d", 0, 0.5, 0.25], ["Nb", "2a", 0, 0, 0], ["I", "8h", 0.2425, 0.2425, 0], ["F", "4e", 0, 0, 0.1874]], "relaxed_in": "r²SCAN+rVV10", "before_relaxation": {"source": "a calculated one, made by putting other elements into a structure from the Materials Project or the Crystallography Open Database and relaxing it with the learned potential PET-OMat", "space_group": "I4/mmm", "cell": {"a": 8.575, "c": 10.852}, "sites": [["Cs", "4d", 0, 0.5, 0.25], ["Nb", "2a", 0, 0, 0], ["I", "8h", 0.2368, 0.2368, 0], ["F", "4e", 0, 0, 0.1776]]}}, "values": {"formation_energy_eV_per_atom": -1.892, "energy_above_hull_meV_per_atom": 20, "cohesive_energy_eV_per_atom": 3.66, "band_gap_eV": 1.6, "gap_is_direct": true, "least_direct_gap_eV": 1.6, "density_g_per_cm3": 4.28, "volume_Å3_per_atom": 38.95, "magnetic_order": "antiferromagnetic", "kind_of_order_is_decided_in_this_method": true, "net_moment_μB_per_formula_unit": 0.0, "formation_energy_with_spin_orbit_eV_per_atom": -1.881, "band_gap_with_spin_orbit_eV": 1.57, "dimensions_of_bonding": 3, "is_polar": false, "nearest_neighbours_Å": {"Nb–F": 1.89, "Nb–I": 2.86, "Cs–I": 3.88}, "neighbours": {"Cs": "8 I at 3.88 Å [CsI₈ cube]", "Nb": "2 F at 1.89 Å (180° apart) and 4 I at 2.86 Å [NbF₂I₄ octahedron]", "I": "1 Nb at 2.86 Å and 4 Cs at 3.88 Å", "F": "1 Nb at 1.89 Å"}, "shortest_distances_of_other_pairs_Å": {"Cs–F": 4.22}, "lowest_mixture_of_other_formulas": [{"formula": "Cs2NbI6", "space_group": "I4/mmm", "share_of_atoms": 0.333, "formation_energy_eV_per_atom": -1.168, "structure_is_from": "Alexandria"}, {"formula": "CsNbF6", "space_group": "R-3", "share_of_atoms": 0.296, "formation_energy_eV_per_atom": -3.455, "structure_is_from": "the Materials Project"}, {"formula": "Cs3Nb2I9", "space_group": "P6_3/mmc", "share_of_atoms": 0.259, "formation_energy_eV_per_atom": -1.15, "structure_is_from": "the Materials Project"}, {"formula": "CsI", "space_group": "Pm-3m", "share_of_atoms": 0.111, "formation_energy_eV_per_atom": -1.802, "structure_is_from": "the Materials Project"}], "energy_above_that_mixture_meV_per_atom": 20}, "run_times": {"relaxation_and_ground_state": ["Our DFT code, r²SCAN+rVV10 single point, 7 runs: from 6 s (9 atoms, 16 k-points, light settings) to 61 s (18 atoms, 8 k-points, spin-polarised, light settings) on 4 vCPUs, summing to 2.1 min.", "Our DFT code, r²SCAN+rVV10 single point, 2 runs (18 atoms, 32 k-points, spin-polarised, light settings): 13 to 16 s each on 16 vCPUs (AMD EPYC).", "Our DFT code, r²SCAN+rVV10 relaxation, 5 runs (spin-polarised): from 19 s (9 atoms, 128 k-points, 2 steps) to 41 s (18 atoms, 16 k-points, 6 steps) on 4 vCPUs, summing to 2.3 min.", "Our DFT code, r²SCAN+rVV10 relaxation (18 atoms, 64 k-points, spin-polarised, 2 steps): 15 s on 16 vCPUs (AMD EPYC).", "Our DFT code, r²SCAN+rVV10 single point with band energies (18 atoms, 64 k-points, bands at 40 k-points, spin-polarised): 90 s on 4 vCPUs (Intel Xeon 6975P-C).", "Our DFT code, r²SCAN+rVV10 single point with band energies, 2 runs (18 atoms, spin-polarised): 15 s (8 k-points, bands at 8 k-points) and 35 s (64 k-points, bands at 20 k-points) on 16 vCPUs (AMD EPYC).", "Our DFT code, r²SCAN+rVV10+SOC single point with band energies (18 atoms, 8 k-points, bands at 8 k-points): 15 min on 4 vCPUs (Intel Xeon Platinum 8488C).", "Together these used 1.8 vCPU-hours."]}}